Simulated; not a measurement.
{"title": "Selective deposition: a molecule's loss from a full layer of BuCCH [1-hexyne] on bare Cu(111), by H₂ [hydrogen]", "notation": "A star marks what is bound to the surface. Where an atom or a bond is called the face's, it may be the layer's.", "scope": "Only a few sorts of loss were searched, and “the by-product” is whatever leaves the layer. The co-reactant has to react within the layer. Any that splits elsewhere on the metal and diffuses in is left out. No other isomer of what leaves was searched.", "series": [{"series": "Selective deposition: a molecule's loss from a layer of BuCCH [1-hexyne] on each surface, by H₂ [hydrogen]", "what_changes": "the surface"}, {"series": "Selective deposition: a molecule's loss from a layer of each inhibitor on bare Cu(111), by H₂ [hydrogen]", "what_changes": "the inhibitor"}, {"series": "Selective deposition: a molecule's loss from a layer of BuCCH [1-hexyne] on bare Cu(111), by each co-reactant", "what_changes": "the co-reactant"}], "method": {"slab": "The slab was cut from the bulk crystal, with 4 atomic layers. The lowest 2 are held at the bulk's places. Its pattern was then repeated in a wider cell. It carries a layer of C₆H₉ from BuCCH, held by C–Cu bonds (BuCCH → C₆H₉* + ½ H₂), with 9 in the cell, or 6.1 per nm². Learned potentials proposed that packing, and it's full by our own criterion. For each sort of loss up to three molecules were tried, from the half that the potential finds better held (or the nearest pairs, for a disulfide), and the easiest is given. A weaker one may go sooner, and the last ones later. For this record DFT relaxed all but the 54 held atoms of the slab's 243 (Cu₁₀₈C₅₄H₈₁), in a periodic cell of 13.08 by 13.08 Å at 120° (1.48 nm²) that is 30 Å high.", "dft": "Plane-wave PAW DFT, with a cutoff of 510 eV (around which the plane waves fade out), a 2×2 mesh of k-points shifted from Γ by 0.5 and 0.5 of a step, Gaussian smearing of 0.2 eV and a dipole correction. Each gas is one molecule in a box, at the same cutoff. Structures were converged on r²SCAN+rVV10's own forces, to 0.03 eV/Å unless a doubt says otherwise, by our optimiser, in which a learned potential only chooses the next point. Each energy is then a single point with a search for lower electronic states, magnetic ones included. The values in optB88-vdW, rev-vdW-DF2 and RPBE are such single points on r²SCAN+rVV10's structures, and not those methods' own minima or saddles. RPBE has no dispersion term, so can put a state that dispersion binds, as it does a large adsorbed molecule, far too high.", "search_for_poses": "The bound state is the lowest unreacted one that the searches for reactions met, so only places near the reacting sites were tried.", "search_for_reactions": "The sorts of reaction were chosen by rule, from the molecule's groups and the face's sites. Each was searched with the potential PET-MAD (PET-MAD-S 1.6, learned from r²SCAN without spin), with D3(BJ) added, from many docked starts at a few sites of each kind, by climbing from half-made bonds and by driving them. DFT followed the likeliest paths of the likeliest sorts, going by their tops and by how firmly their products are held. A product is its own path's, and a lower one may lie at another site. A saddle has a negative curvature in DFT, and was followed down on both sides. No barrier was searched for between the gas, the bound state and a path's own start. A lower path, or another reaction altogether, may exist.", "warnings": "The optimiser's points go through the program's interface for dynamics, which can warn of a trajectory's energy whenever the search jumps to an unrelated structure. A real change of electronic state at a given structure shows against its single point, and is then listed as a doubt.", "states": "All of these are r²SCAN+rVV10's, unless a key names another method. An atom's number is its place in the cell, and a bonded neighbour is any atom within about 1.3 times the sum of the covalent radii, which at a saddle can be a mere contact. Energies count from the surface before the step, with any arriving gas far away. An imaginary wavenumber is from DFT's curvature along a direction that the optimiser's model gave, so its size is a lower limit. Where a molecule has no bound empty level, its LUMO is a state of its box. The dipole is the whole cell's, and is positive where its positive end is on top. Lists of vibrations hold the other atoms still, and so can give a smaller imaginary one. Positions are those of the molecule and the atoms that hold it, with the vacuum along +z."}, "known_errors": ["This method's transition states missed our check against measurements: r²SCAN+rVV10 put 18 of 19, mostly of small molecules on silicon and metals, lower against the gas than experiments do, and was off by 0.38 eV on average (76% of their mean size, or 3.7 decades in a rate at 250 °C), and rev-vdW-DF2 by 0.30 eV (59%). A second check judged r²SCAN+rVV10's mean errors by pass marks that we fixed beforehand. Its measurements are mostly of small molecules, and its desorptions mostly of weakly bound ones, near 200 K. The 55 free-energy barriers to desorption from metals were 22% off, mostly too high, which passes, but is no better than guessing one value for all (rev-vdW-DF2 was 30% off, mostly too low, and misses). Without Au and Ag r²SCAN+rVV10's error is 32%, which would miss. The 31 on bare oxides and graphite were 18% off, which passes (rev-vdW-DF2 was 29% off, and misses). The 20 prefactors of desorption were 1.5 decades off, mostly too high, which only just passes, but is no better than guessing one value for all. The 16 free-energy barriers to a first reaction on metals were 26% off, mostly too low, which misses (rev-vdW-DF2 was 26% off, mostly too low, and misses). The 14 free-energy barriers to a layer's decomposition on metals were 51% off, mostly too high, which misses, and is no better than guessing one value for all (rev-vdW-DF2 was 50% off, and misses). The worst was four times too high, in a perfect layer that left its fragments no free site, and 3 more layers gave no value. The 10 chances that a precursor reacts at a collision were 4.2 decades off, too high in 8, which misses, and is no better than guessing one value for all (rev-vdW-DF2 was 4.0 decades off, too high in 8, and misses). About half of those references are our estimates from the dose that saturates a face, whereas the calculation is for its best site. The 12 chances that H₂ or CH₄ reacts at a collision with a metal were 1.6 decades off, too high in 12, which passes (rev-vdW-DF2 was 1.0 decades off, too high in 10, and passes). The 43 full layers' densities were 27% off, which misses. On metals the outcome was right for 42 of 43 molecules that react on heating, and 18 of 27 that leave whole, which misses. Another 5 of its slowest cases hadn't ended. No rate was checked for a precursor of Mo, Ru or Hf, on a native oxide, or for any precursor on a layer.", "Outside the rates, energies are electronic ones, extrapolated to no smearing, with no zero-point, thermal or entropy terms and no spin–orbit coupling. They hold for this slab and coverage, and the slab's size wasn't varied for this case.", "The layer is one small, perfect patch, and its neighbours' rearranging adds noise to every energy. A molecule beside a gap, a step or an earlier loss may go much sooner. One that has made further bonds to the face or to its neighbours, which this layer leaves out, may go much later.", "These are calculated steps on ideal slabs, and no forecast of whether or where a film grows, even where the methods agree. A rule that we built on such steps called 22 of 50 published cases of selective deposition rightly (44%), where always saying “no selectivity” gets 25."], "reactions": [{"sort": "the group's replacement by the co-reactant", "equation": "C₆H₉* + H₂ → BuCCH + H*", "reacting_bonds": {"where_the_path's_search_began": "at a Cu atom bonded to one C and nine Cu, for the third molecule that was tried", "bonds_to_form": ["H245–C214"], "bonds_to_break": ["H244–H245"], "pairs_that_the_search_drew_together": ["H244–Cu91"], "bonds_free_to_break_or_stay": ["C214–Cu86", "C214–Cu87", "C214–Cu91"]}, "outcome": "One saddle was found on the path. The product has a lower form, which a learned potential found and DFT relaxed, and the way to it wasn't calculated.", "doubts": ["Some of these results are doubtful; see the notes after them."], "values": [{"quantity": "energy of the highest saddle, from the reactants apart", "eV": {"optB88-vdW": 1.41, "rev-vdW-DF2": 1.33, "RPBE": 1.66}}, {"quantity": "largest rise to a saddle on the path itself", "definition": "The energy of the saddle less that of the adsorbed complex. The path itself starts 0.29 eV above the latter, and no barrier between those two was calculated.", "eV": {"optB88-vdW": 1.17, "rev-vdW-DF2": 1.08, "RPBE": 0.93}}, {"quantity": "reaction energy with all the products on the surface, from the reactants apart", "eV": {"r²SCAN+rVV10": -0.45, "optB88-vdW": -0.1, "rev-vdW-DF2": -0.24, "RPBE": 0.34}, "agreement": "The slab's 3 methods with dispersion agree on the sign, and span 0.35 eV, or 78% of r²SCAN+rVV10's value. RPBE, without dispersion, has the opposite sign to r²SCAN+rVV10."}, {"quantity": "reaction energy with the by-product in the gas, from the reactants apart", "eV": {"r²SCAN+rVV10": 1.37, "optB88-vdW": 1.5, "rev-vdW-DF2": 1.22, "RPBE": -0.51}, "agreement": "The slab's 3 methods with dispersion agree on the sign, and span 0.28 eV, or 20% of r²SCAN+rVV10's value. RPBE, without dispersion, has the opposite sign to r²SCAN+rVV10."}, {"quantity": "the same, with the product in its settled form", "eV": {"r²SCAN+rVV10": 1.1, "optB88-vdW": 1.28, "rev-vdW-DF2": 0.98, "RPBE": -0.77}, "agreement": "The slab's 3 methods with dispersion agree on the sign, and span 0.30 eV, or 27% of r²SCAN+rVV10's value. RPBE, without dispersion, has the opposite sign to r²SCAN+rVV10."}, {"quantity": "desorption energy of the by-product, which includes the surface's relaxation afterwards, with no barrier searched for"}], "states": [{"state": "the path's start", "is": "a minimum", "energy_eV": 0.5, "lengths_Å": {"H245–C214": 2.58, "H244–H245": 0.78, "H244–Cu91": 1.84, "C214–Cu86": 1.95, "C214–Cu87": 2.0, "C214–Cu91": 3.05}, "other_bonds_since_the_reactants": "Cu84–C214 formed"}, {"state": "the saddle", "is": "a saddle", "lengths_Å": {"H245–C214": 1.37, "H244–H245": 1.11, "H244–Cu91": 1.67, "C214–Cu86": 2.02, "C214–Cu87": 2.09, "C214–Cu91": 2.73}, "angles_deg": {"H244–H245–C214": 171, "Cu86–C214–H245": 79, "Cu87–C214–H245": 101, "Cu91–C214–H245": 40}, "imaginary_wavenumber_per_cm": 1233, "bonded_neighbours_Å": {"Cu86": "C214 2.02, 9 Cu at 2.44 to 2.63", "Cu87": "C214 2.09, 9 Cu at 2.49 to 2.55", "Cu91": "H244 1.67, 9 Cu at 2.43 to 2.63", "C214": "C215 1.24, H245 1.37, Cu86 2.02, Cu87 2.09", "H244": "Cu91 1.67", "H245": "C214 1.37"}, "bader_charges_e": {"Cu86": 0.16, "Cu87": 0.15, "Cu91": 0.11, "C214": -0.13, "H244": -0.28, "H245": 0.19}, "work_function_eV": 2.48, "dipole_e_Å": 2.02}, {"state": "the path's end", "is": "a minimum", "energy_eV": -0.45, "lengths_Å": {"H244–H245": 2.57, "H244–Cu91": 1.68, "C214–Cu86": 2.14, "C214–Cu87": 2.04, "C214–Cu91": 2.03}, "bonded_neighbours_Å": {"Cu86": "C214 2.14, C215 2.16, 9 Cu at 2.48 to 2.65", "Cu87": "C214 2.04, C215 2.20, 9 Cu at 2.48 to 2.65", "Cu91": "H244 1.68, C214 2.03, 9 Cu at 2.50 to 2.60", "H244": "Cu90 1.67, Cu95 1.68, Cu91 1.68", "H245": "C214 1.09"}, "bader_charges_e": {"Cu86": 0.22, "Cu87": 0.21, "Cu91": 0.24, "C214": -0.44, "H244": -0.29, "H245": 0.02}, "work_function_eV": 2.6, "dipole_e_Å": 1.92, "other_bonds_since_the_reactants": "Cu84–C215, Cu86–C215, Cu87–C215, Cu90–H244 and Cu95–H244 formed"}, {"state": "the surface after the step", "is": "a minimum", "lengths_Å": {"H244–Cu91": 1.64}, "bonded_neighbours_Å": {"Cu86": "9 Cu at 2.46 to 2.53", "Cu87": "9 Cu at 2.45 to 2.53", "Cu91": "H244 1.64, 9 Cu at 2.45 to 2.56", "H244": "Cu91 1.64, Cu90 1.69, Cu95 1.82"}, "bader_charges_e": {"Cu86": -0.01, "Cu87": -0.03, "Cu91": 0.07, "H244": -0.3}, "work_function_eV": 2.62, "dipole_e_Å": 1.9, "other_bonds_since_the_reactants": "Cu90–H244 and Cu95–H244 formed"}, {"state": "the leaving gas", "is": "a molecule of C₆H₁₀", "lengths_Å": {"H245–C214": 1.06}, "bonded_neighbours_Å": {"C214": "H245 1.06, C215 1.20", "H245": "C214 1.06"}, "bader_charges_e": {"C214": 0.06, "H245": 0.14}, "homo_lumo_gap_eV": {"r²SCAN+rVV10": 6.46}}, {"state": "the settled product", "bonded_neighbours_Å": {"Cu86": "H244 1.74, 9 Cu at 2.45 to 2.54", "Cu87": "H244 1.74, 9 Cu at 2.45 to 2.55", "Cu91": "H244 1.73, 9 Cu at 2.45 to 2.53", "H244": "Cu91 1.73, Cu87 1.74, Cu86 1.74"}, "bader_charges_e": {"Cu86": 0.09, "Cu87": 0.09, "Cu91": 0.08, "H244": -0.31}, "work_function_eV": 2.59, "dipole_e_Å": 1.93}], "vibrations_at_its_top": {"method": "r²SCAN+rVV10, harmonic, with imaginary wavenumbers written as negative", "moving_atoms": "C6H11", "zero_point_energy_less_the_reactants_eV": 0.01, "wavenumbers_per_cm": [3085, 3074, 3050, 3022, 3013, 3008, 3004, 2992, 2979, 2018, 1495, 1488, 1480, 1466, 1431, 1398, 1397, 1374, 1329, 1320, 1292, 1252, 1223, 1128, 1116, 1106, 1063, 1026, 968, 919, 901, 882, 799, 782, 727, 526, 495, 404, 335, 314, 262, 218, 180, 158, 137, 112, 102, 83, 62, 57, -1240]}, "positions_Å": {"the saddle": "Cu86 0.69 1.32 12.10; Cu87 2.89 2.48 12.17; Cu91 2.94 -0.05 12.08; C214 1.76 1.75 13.76; C215 1.77 2.38 14.83; C216 1.71 3.12 16.06; C217 2.15 2.30 17.28; C218 1.88 3.03 18.59; C219 2.31 2.22 19.81; H220 0.68 3.47 16.20; H221 2.32 4.03 15.97; H222 1.61 1.34 17.28; H223 3.21 2.05 17.19; H224 0.81 3.26 18.66; H225 2.40 4.00 18.58; H226 3.38 2.01 19.79; H227 1.79 1.26 19.85; H228 2.09 2.75 20.74; H244 2.11 -0.68 13.40; H245 1.98 0.40 13.65", "the surface after the step": "Cu86 0.75 1.26 12.10; Cu87 2.89 2.48 12.09; Cu90 0.75 -1.24 12.23; Cu91 2.89 0.03 12.12; Cu95 2.92 -2.50 12.24; H244 2.18 -1.08 13.11"}, "notes_on_the_results": {"doubts": ["The path's start lies 0.50 eV above the reactants apart. No path up to it was converged, so a higher saddle may lie there.", "Another proposed path, which might be lower, came to nothing in DFT. A fragment took another site first."]}}], "notes_on_the_results": {"doubts": ["No bound state of the whole molecule was found."]}, "run_times": ["r²SCAN+rVV10 relaxation, with the learned potential PET-MAD choosing the steps, 6 runs (229 to 245 atoms): 201 to 946 s each on 16 vCPUs (AMD EPYC, Intel Xeon).", "r²SCAN+rVV10 single point, with a search for lower electronic states, 9 runs (229 to 245 atoms): 1,134 to 4,768 s each on 16 vCPUs (AMD EPYC, Intel Xeon).", "r²SCAN+rVV10 relaxation of a molecule in the DFT code, with the learned potential PET-MAD choosing the steps, 2 runs (2 to 16 atoms): 15 to 40 s each on 8 vCPUs (AMD EPYC, Intel Xeon).", "r²SCAN+rVV10 single point of a molecule in the DFT code, with a search for lower electronic states, 2 runs (2 to 16 atoms): 15 to 74 s each on 8 vCPUs (AMD EPYC, Intel Xeon).", "search for the step's paths with the learned potential PET-MAD and D3(BJ) (245 atoms): 6,067 s on 32 vCPUs (AMD EPYC).", "r²SCAN+rVV10 search for saddles and their ends in the DFT code, with the learned potential PET-MAD choosing the steps (245 atoms): 41,372 s on 16 vCPUs (Intel Xeon).", "anneals by molecular dynamics, and relaxations with a learned potential, and not DFT (229 atoms): 57 s on one shared H100.", "rev-vdW-DF2 single point, with a search for lower electronic states, 2 runs (229 to 243 atoms): 723 to 1,524 s each on 16 vCPUs (AMD EPYC, Intel Xeon).", "optB88-vdW single point, with a search for lower electronic states, 2 runs (229 to 243 atoms): 1,110 to 1,503 s each on 16 vCPUs (Intel Xeon).", "RPBE single point, with a search for lower electronic states, 2 runs (229 to 243 atoms): 877 to 1,483 s each on 16 vCPUs (Intel Xeon).", "rev-vdW-DF2 single point of a molecule in the DFT code, with a search for lower electronic states, 2 runs (2 to 16 atoms): 9 to 25 s each on 8 vCPUs (AMD EPYC).", "optB88-vdW single point of a molecule in the DFT code, with a search for lower electronic states, 2 runs (2 to 16 atoms): 10 to 23 s each on 8 vCPUs (AMD EPYC).", "RPBE single point of a molecule in the DFT code, with a search for lower electronic states, 2 runs (2 to 16 atoms): 5 to 15 s each on 8 vCPUs (AMD EPYC).", "rev-vdW-DF2 single points on 4 structures in the DFT code, with a search for lower electronic states (245 atoms): 2,801 s on 16 vCPUs (AMD EPYC).", "optB88-vdW single points on 4 structures in the DFT code, with a search for lower electronic states (245 atoms): 2,756 s on 16 vCPUs (AMD EPYC).", "RPBE single points on 4 structures in the DFT code, with a search for lower electronic states (245 atoms): 2,553 s on 16 vCPUs (AMD EPYC).", "r²SCAN+rVV10 force constants by finite differences in the DFT code, 7 runs (229 to 245 atoms): 747 to 6,677 s each on 16 vCPUs (AMD EPYC, Intel Xeon).", "r²SCAN+rVV10 force constants by finite differences in the DFT code, 2 runs (2 to 16 atoms): 29 to 339 s each on 8 vCPUs (AMD EPYC)."]}